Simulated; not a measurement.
{"formula": "Ba3MgTa2O9", "space_group": "P-3m1", "property": "relaxed structure and ground state", "method": {"name": "r²SCAN", "program": "ABINIT 10.8.3", "in_general": "The crystal is relaxed with density functional theory in ABINIT, a plane-wave PAW code, using r²SCAN, a meta-GGA functional, with spin. DFT starts from a learned potential's guess (PET-MAD or PET-OMat) where that lies near the starting structure, and from the starting structure too where the guess goes far. A few collinear magnetic orders are tried wherever a moment survives, and the relaxation keeps the starting symmetry unless such an order lowers it. All this is at 0 K, for perfectly ordered crystals, without zero-point energy, spin–orbit coupling, a Hubbard U or long-range dispersion forces. ABINIT's PAW files are the JTH set, which was made with PBE.", "caveats": ["With this program's PAW files, the formation energies of some oxides, nitrides and fluorides lay 0.04 to 0.07 eV per atom from another program's in tests."]}, "values": {"volume_Å3_per_atom": 13.8, "density_g_per_cm3": 7.56, "formation_energy_eV_per_atom": -3.281, "band_gap_eV": 3.83, "least_direct_gap_eV": 4.04, "magnetic_order": "none"}, "structure": {"cell": {"a": 5.794, "c": 7.12}, "sites": [["Ba", "1a", 0, 0, 0], ["Ba", "2d", "1/3", "2/3", 0.3363], ["Mg", "1b", 0, 0, 0.5], ["Ta", "2d", "1/3", "2/3", 0.8234], ["O", "3e", 0.5, 0, 0], ["O", "6i", 0.1722, 0.8278, 0.6756]], "relaxed_in": "r²SCAN", "starting_structure": "a measured one from the Crystallography Open Database", "before_relaxation": {"space_group": "P-3m1", "cell": {"a": 5.774, "c": 7.094}, "sites": [["Ba", "1a", 0, 0, 0], ["Ba", "2d", "1/3", "2/3", 0.335], ["Mg", "1b", 0, 0, 0.5], ["Ta", "2d", "1/3", "2/3", 0.8224], ["O", "3e", 0.5, 0, 0], ["O", "6i", 0.1708, 0.8292, 0.6748]]}}, "measured": ["Measured at an unlisted temperature: a = 5.774 Å and c = 7.094 Å (Lufaso, Chemistry of Materials, 2004; COD 4000400). The relaxed volume is 1.1% larger. In the measured cell, the relaxed fractional coordinates put every atom within 0.02 Å of its measured place."], "notes_on_the_results": {"notes": ["Relaxed Ba₃MgTa₂O₉: space group P-3m1, 15 atoms in the primitive cell, 13.80 Å³ per atom, 7.56 g/cm³", "Neighbours: Ba1 has 12 O (6 at 2.88 and 6 at 2.90 Å) [BaO₁₂ cuboctahedron]. Ba2 has 12 O (6 at 2.90, 3 at 2.91 and 3 at 2.92 Å) [BaO₁₂ cuboctahedron]. Mg has 6 O at 2.13 Å [MgO₆ octahedron]. Ta has 6 O (3 at 1.93 and 3 at 2.09 Å) [TaO₆ octahedron]. O1 has 2 Ta at 2.09 Å (180° apart) and 4 Ba (2 at 2.90 and 2 at 2.92 Å). O2 has 1 Ta at 1.93 Å, 1 Mg at 2.13 Å and 4 Ba (1 at 2.88, 2 at 2.90 and 1 at 2.91 Å). The shortest Ba–Ta distance is 3.47 Å and Ba–Mg 3.54 Å.", "Formation energy: −3.281 eV per atom, from bcc Ba (space group Im-3m), hcp Mg (space group P6_3/mmc), bcc Ta (space group Im-3m) and O₂ molecules.", "Magnetism: no moments survive from a start with parallel spins.", "Band gap (r²SCAN): 3.83 eV, indirect, from A to Γ. The least direct gap is 4.04 eV, at a point near k = (0, 0, 0.1). Here k is in the reciprocal axes of the conventional cell."]}, "run_times": {"this_calculation": ["ABINIT, r²SCAN single point, 2 runs (15 atoms): 2.4 min (36 k-points, spin-polarised, light settings) and 3.4 min (5×5×5 k-mesh) on 16 vCPUs (AMD EPYC).", "The learned potential PET-OMat, finite-difference Hessian to precondition DFT's relaxation (15 atoms): 13 s on 4 vCPUs (AMD EPYC).", "ABINIT, r²SCAN relaxation (15 atoms, 36 k-points, 2 steps): 2.8 min on 16 vCPUs (AMD EPYC).", "ABINIT, r²SCAN single point with band energies (15 atoms, 4×4×4 k-mesh, bands at 52 k-points): 4.7 min on 16 vCPUs (AMD EPYC).", "Together these used 3.6 vCPU-hours."]}}